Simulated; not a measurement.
{"material": "amorphous SiO₂/largely crystalline HfO₂ with an oxide layer of C, at 3.6×10¹⁴ cations/cm²", "family": "thinner and thicker dipole layers between amorphous silica and largely crystalline hafnia", "design": {"dopant": "C", "codopant": null, "share": 50, "cations": 4}, "added_cations_1e14_per_cm2": {"C": 3.63}, "method": "Learned potentials made this structure. NEP89 quenched the two films, and PET-MAD relaxed them, and then, with every mass set to 25 u, melted the middle of the stack at 5000 K, held it at 3200 K for 4.5 ps, cooled it to 1400 K in 9 ps and then to 100 K, and relaxed it. r²SCAN at 500 eV (PAW, Γ point, dipole correction) then relaxed it for up to 12 steps, towards 0.12 eV/Å. Atoms tagged 0 stayed where the potentials put them, and those tagged 2 moved as one body. The undoped stacks' and crystalline oxides' values were calculated beforehand in the DFT code, with the same PAW files. A threshold shift is the vacuum step of a blank, which is the same stack with a layer of HfO₂, less this stack's. In trials with C alone, at eight cations a cell, no chain of bonds joined the silica to the hafnia in 12 of 16 cells. The shift of such a cell is that of two separate faces with the oxide between them, and not of a bonded gate stack. About half of the carbon was free CO₂. The blank's layer has as many cations as this one. What HSE06 adds to the blank is taken from a blank with eight. No cell was tested for whether bonds still join the silica to the hafnia.", "check_against_measurements": "At this dose the method failed its check. With La, Al and Y, mean shifts from the blank were 0.165 V off, where predicting no shift gives 0.166, though the three came out in the measured order. From the stack with no layer, which wasn't the check's zero, they were 0.05 V off. The measured values were interpolated or scaled from other doses, and the other elements and quantities are unchecked at this one. No measured shift was compared for C.", "limits": "There is no silicon channel, gate metal or fixed charge, and the layer was put at the interface by hand. The potentials have no explicit long-range electrostatics. PET-MAD's energies favour large dipoles more than r²SCAN's do, so it probably exaggerates differences between layers. The slab's free faces can set its gap. The melt's height is fixed by an assumed volume for each oxide, which the added thickness mostly repeats.", "note": "This is one small glass. Its step scatters from glass to glass by 0.6 to 1.2 V, depending on the layer, so only the mean of many is a prediction. A state's shares are as the DFT code divides it among the atoms, and another division would give other shares.", "zero_of_the_shifts": "The blank only adds HfO₂ to HfO₂, which should shift nothing, yet its vacuum step lies 0.21 ± 0.05 V from that of the stack with no layer, for an unknown cause. So the zero of these shifts is unsure by about that much, and those from the blank were mostly more negative than the measured ones.", "r2SCAN": {"vacuum_step_hafnia_less_silica_eV": -1.579, "slab_gap_eV": 4.038, "highest_filled_state_shares": {"O": 0.94, "Si": 0.0, "Hf": 0.05, "C": 0.0}, "lowest_empty_state_shares": {"O": 0.46, "Si": 0.0, "Hf": 0.54, "C": 0.0}, "threshold_shift_V": 0.037, "largest_force_left_eV_per_angstrom": 0.176, "dopants": {"C": {"effective_coordination_number": 2.25, "oxygen_bond_angstrom": 1.191, "share_of_its_oxygens_on_Si": 0.0, "share_of_its_oxygens_on_Hf": 0.33}}, "Si_O_Si_bridges": 46, "oxygens_on_one_Si": 4, "O_O_bonds": 0}, "structure_from_the_learned_potentials": {"cell_angstrom": [10.5, 10.5, 28.0], "elements": "O Si Si Si O O O Si O O O O O O O Si O O Si Si O O Si O O Si O O Si O Si O Si O Si O O O Si O O O O O Si Si O O O Si O O O O Si O O Si O O O O O Si O Si O Si Si Si O O O O O Hf O Hf O O Hf Hf Hf Hf Hf O O O Hf O O O O Hf O Hf O O O O O O O O O O O O O Hf O Hf Hf O Hf Hf O O O O Hf Hf O O O Hf O O Hf O Hf Hf Hf O O O Hf O O O O Hf O O C O O C O O O O O C C O", "tags": "111010100110101011000100100011101000011111101111011010101000010100111010111121111111212121222221221212221222122122211111211122211122221122122121111111111111", "positions_angstrom": [[0.8, 7.86, 12.661], [6.697, 9.662, 10.223], [1.912, 7.045, 11.79], [6.634, 8.382, 7.282], [4.879, 0.468, 12.836], [3.826, 2.789, 8.597], [8.101, 10.148, 10.8], [9.465, 2.589, 8.049], [0.504, 2.255, 7.586], [8.793, 6.673, 12.919], [1.587, 7.318, 10.193], [0.215, 10.23, 7.543], [6.114, 8.533, 11.286], [9.564, 5.928, 5.862], [5.748, 0.477, 10.282], [0.152, 10.073, 5.908], [0.514, 3.11, 11.452], [5.054, 3.933, 10.687], [8.408, 1.641, 5.613], [4.251, 2.934, 7.057], [5.741, 6.997, 7.284], [3.819, 9.413, 10.837], [5.97, 5.375, 7.204], [7.142, 5.053, 6.141], [7.194, 5.318, 11.26], [5.689, 0.572, 5.875], [8.088, 7.968, 6.738], [10.138, 7.206, 8.173], [10.416, 1.802, 10.713], [1.523, 5.494, 12.144], [5.952, 5.197, 10.199], [8.391, 1.663, 7.247], [3.765, 3.118, 10.152], [6.766, 9.087, 8.724], [2.854, 0.858, 5.92], [1.548, 0.157, 5.248], [4.211, 0.313, 5.205], [1.018, 0.962, 9.796], [0.077, 6.878, 9.677], [5.888, 2.685, 14.112], [5.022, 6.58, 10.183], [9.142, 9.213, 12.963], [2.507, 4.116, 10.206], [4.683, 4.481, 6.758], [9.688, 7.854, 12.308], [4.599, 7.93, 11.072], [6.522, 5.489, 13.869], [9.303, 2.298, 9.631], [3.076, 2.492, 5.995], [5.941, 1.073, 13.948], [0.087, 5.262, 9.948], [6.43, 4.784, 8.64], [9.573, 7.672, 10.684], [9.149, 4.119, 7.653], [7.744, 5.436, 12.815], [2.651, 0.53, 7.531], [3.478, 7.312, 12.101], [9.586, 7.378, 6.639], [9.504, 0.503, 5.214], [8.792, 3.213, 5.214], [6.974, 1.133, 5.024], [3.565, 1.716, 10.943], [6.045, 9.573, 6.369], [4.452, 0.397, 11.265], [5.433, 1.809, 6.911], [8.686, 4.574, 6.159], [9.794, 1.043, 11.992], [8.543, 0.06, 12.312], [1.136, 4.486, 10.933], [1.196, 0.878, 8.164], [7.412, 0.646, 13.296], [10.424, 8.464, 5.742], [8.64, 4.204, 13.476], [5.124, 2.389, 19.254], [10.234, 3.058, 17.257], [4.973, 6.547, 17.487], [10.178, 1.254, 21.161], [2.739, 5.249, 19.316], [6.649, 2.655, 17.142], [8.032, 5.168, 18.796], [5.118, 1.207, 17.327], [9.784, 4.026, 15.164], [8.758, 6.756, 17.646], [6.592, 9.005, 18.818], [6.678, 5.033, 22.549], [8.401, 2.594, 19.188], [4.929, 8.985, 22.914], [8.49, 2.529, 15.492], [4.929, 7.617, 21.443], [4.797, 5.25, 19.137], [3.173, 3.782, 20.964], [6.678, 6.501, 21.155], [10.181, 3.782, 20.966], [10.177, 5.031, 22.552], [3.176, 1.253, 21.158], [8.497, 1.635, 17.354], [4.925, 3.736, 22.914], [1.43, 8.982, 22.915], [7.15, 0.196, 17.926], [10.177, 6.501, 21.159], [4.903, 7.775, 19.308], [1.43, 3.735, 22.926], [1.427, 0.924, 22.976], [8.428, 0.928, 22.975], [1.464, 3.623, 19.104], [8.424, 6.18, 22.973], [6.685, 3.78, 20.966], [4.929, 0.926, 22.968], [4.612, 10.091, 18.382], [4.928, 2.367, 21.442], [6.685, 9.03, 20.96], [3.017, 8.787, 18.641], [1.427, 7.616, 21.441], [1.426, 6.178, 22.973], [8.428, 7.618, 21.441], [9.872, 4.154, 18.929], [5.613, 0.527, 15.451], [10.437, 5.818, 18.105], [0.311, 6.32, 15.096], [1.244, 3.758, 15.202], [10.178, 10.278, 22.546], [1.94, 3.307, 16.981], [2.141, 1.392, 13.377], [9.967, 8.476, 17.173], [3.179, 6.502, 21.159], [6.68, 10.282, 22.545], [10.18, 9.031, 20.959], [8.523, 5.273, 16.085], [6.824, 4.027, 15.212], [8.263, 7.905, 19.296], [1.427, 2.369, 21.45], [8.43, 2.371, 21.448], [3.177, 10.278, 22.545], [8.433, 3.736, 22.925], [1.927, 7.165, 19.341], [9.899, 0.166, 17.532], [3.177, 5.031, 22.55], [6.681, 1.253, 21.156], [6.685, 7.599, 17.312], [4.929, 6.178, 22.976], [8.431, 8.985, 22.916], [6.339, 3.914, 18.772], [3.177, 9.03, 20.958], [2.921, 5.007, 17.37], [4.072, 8.787, 14.617], [1.249, 9.581, 17.978], [3.503, 7.771, 17.066], [1.539, 1.124, 14.322], [2.593, 6.487, 14.755], [3.078, 9.38, 14.646], [5.055, 8.174, 14.578], [0.923, 0.872, 15.276], [3.35, 1.989, 16.89], [1.464, 6.397, 14.928], [0.026, 9.546, 17.565], [5.799, 4.902, 16.74]]}, "structure_after_r2SCAN": {"cell_angstrom": [10.5, 10.5, 28.0], "elements": "O Si Si Si O O O Si O O O O O O O Si O O Si Si O O Si O O Si O O Si O Si O Si O Si O O O Si O O O O O Si Si O O O Si O O O O Si O O Si O O O O O Si O Si O Si Si Si O O O O O Hf O Hf O O Hf Hf Hf Hf Hf O O O Hf O O O O Hf O Hf O O O O O O O O O O O O O Hf O Hf Hf O Hf Hf O O O O Hf Hf O O O Hf O O Hf O Hf Hf Hf O O O Hf O O O O Hf O O C O O C O O O O O C C O", "tags": "111010100110101011000100100011101000011111101111011010101000010100111010111121111111212121222221221212221222122122211111211122211122221122122121111111111111", "positions_angstrom": [[0.826, 7.809, 12.666], [6.724, 9.627, 10.216], [1.925, 7.038, 11.748], [6.634, 8.382, 7.282], [4.746, 0.196, 12.708], [3.826, 2.789, 8.597], [8.195, 10.016, 10.685], [9.465, 2.589, 8.049], [0.504, 2.255, 7.586], [8.865, 6.53, 12.965], [1.587, 7.3, 10.159], [0.215, 10.23, 7.543], [6.106, 8.5, 11.261], [9.564, 5.928, 5.862], [5.812, 0.464, 10.294], [0.152, 10.073, 5.908], [0.553, 3.072, 11.454], [5.103, 3.898, 10.694], [8.408, 1.641, 5.613], [4.251, 2.934, 7.057], [5.741, 6.997, 7.284], [3.85, 9.34, 10.549], [5.97, 5.375, 7.204], [7.142, 5.053, 6.141], [7.252, 5.348, 11.158], [5.689, 0.572, 5.875], [8.088, 7.968, 6.738], [10.138, 7.206, 8.173], [10.42, 1.783, 10.703], [1.537, 5.482, 12.091], [5.964, 5.176, 10.179], [8.391, 1.663, 7.247], [3.81, 3.091, 10.153], [6.766, 9.087, 8.724], [2.854, 0.858, 5.92], [1.548, 0.157, 5.248], [4.211, 0.313, 5.205], [1.018, 0.947, 9.792], [0.088, 6.819, 9.654], [5.792, 2.394, 13.89], [5.007, 6.534, 10.138], [9.163, 9.12, 12.916], [2.561, 4.093, 10.224], [4.683, 4.481, 6.758], [9.716, 7.734, 12.322], [4.603, 7.904, 10.968], [6.598, 5.231, 13.736], [9.312, 2.306, 9.634], [3.076, 2.492, 5.995], [5.876, 0.788, 13.729], [0.142, 5.198, 9.884], [6.43, 4.784, 8.64], [9.577, 7.534, 10.707], [9.149, 4.119, 7.653], [7.825, 5.298, 12.696], [2.651, 0.53, 7.531], [3.484, 7.355, 12.041], [9.586, 7.378, 6.639], [9.504, 0.503, 5.214], [8.792, 3.213, 5.214], [6.974, 1.133, 5.024], [3.588, 1.67, 10.895], [6.045, 9.573, 6.369], [4.419, 0.302, 11.123], [5.433, 1.809, 6.911], [8.686, 4.574, 6.159], [9.766, 1.008, 11.961], [8.573, -0.063, 12.2], [1.17, 4.445, 10.9], [1.196, 0.878, 8.164], [7.329, 0.447, 13.05], [10.424, 8.464, 5.742], [8.69, 3.963, 13.146], [5.185, 1.942, 18.854], [10.288, 2.576, 16.823], [5.096, 6.13, 17.096], [10.239, 0.77, 20.736], [2.772, 4.729, 18.857], [6.737, 2.214, 16.77], [8.12, 4.686, 18.396], [5.182, 0.748, 17.056], [9.908, 3.532, 14.748], [8.902, 6.289, 17.257], [6.688, 8.536, 18.416], [6.739, 4.549, 22.124], [8.49, 2.09, 18.778], [4.991, 8.501, 22.489], [8.545, 2.103, 15.059], [4.991, 7.133, 21.018], [4.821, 4.782, 18.715], [3.235, 3.298, 20.538], [6.739, 6.016, 20.73], [10.243, 3.298, 20.541], [10.239, 4.547, 22.127], [3.237, 0.769, 20.733], [8.55, 1.166, 16.932], [4.986, 3.251, 22.489], [1.492, 8.497, 22.49], [7.226, -0.252, 17.567], [10.238, 6.017, 20.734], [5.003, 7.289, 18.885], [1.491, 3.25, 22.501], [1.488, 0.44, 22.551], [8.489, 0.444, 22.55], [1.517, 3.05, 18.713], [8.486, 5.695, 22.548], [6.746, 3.296, 20.541], [4.99, 0.442, 22.543], [4.706, 9.578, 18.02], [4.99, 1.882, 21.017], [6.747, 8.546, 20.535], [3.071, 8.298, 18.235], [1.488, 7.132, 21.016], [1.488, 5.694, 22.548], [8.49, 7.134, 21.016], [9.944, 3.647, 18.52], [5.678, 0.139, 15.188], [10.551, 5.339, 17.793], [0.794, 5.712, 14.923], [1.33, 3.059, 14.766], [10.239, 9.794, 22.121], [1.974, 2.679, 16.582], [1.895, 0.174, 12.614], [10.075, 8.009, 16.763], [3.241, 6.018, 20.734], [6.742, 9.797, 22.12], [10.241, 8.546, 20.534], [8.716, 4.82, 15.734], [6.926, 3.632, 14.899], [8.36, 7.428, 18.893], [1.488, 1.885, 21.025], [8.491, 1.886, 21.023], [3.238, 9.794, 22.12], [8.494, 3.252, 22.5], [2.011, 6.688, 18.916], [9.971, -0.295, 17.074], [3.238, 4.546, 22.125], [6.743, 0.768, 20.73], [6.802, 7.158, 16.906], [4.991, 5.694, 22.551], [8.493, 8.5, 22.491], [6.415, 3.487, 18.377], [3.238, 8.546, 20.533], [2.929, 4.38, 16.941], [4.209, 8.406, 14.494], [1.322, 9.156, 17.591], [3.543, 7.238, 16.688], [1.362, 0.13, 13.641], [3.06, 5.652, 14.424], [3.2, 8.97, 14.574], [5.208, 7.819, 14.412], [0.81, 0.099, 14.664], [3.355, 1.344, 16.598], [1.94, 5.664, 14.687], [0.112, 9.096, 17.145], [5.926, 4.457, 16.441]]}, "run_times": ["melt and quench of 2 cells with the learned potential PET-MAD, 64 runs (156 atoms): 2,138 to 4,787 s each on 4 vCPUs (AMD EPYC, Intel Xeon).", "r²SCAN relaxation, 121 runs (156 atoms): 128 to 679 s each on 16 vCPUs (AMD EPYC, Intel Xeon).", "HSE06 single point, 3 runs (156 atoms): 426 to 552 s each on 16 vCPUs (AMD EPYC)."]}